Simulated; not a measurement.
{"formula": "Ca16Mg12Pd", "space_group": "Cm", "property": "electric field gradients and quadrupole couplings", "method": {"name": "r²SCAN", "program": "our DFT code", "known_error": "In our tests on 74 crystals, 83 quadrupole couplings of various elements lay typically 10% from the measured ones, and within 25% four times in five, though small ones can be far off."}, "notes": ["The gradients are for atoms at rest. Vzz is the tensor's principal value of largest size. A coupling is the size of eQVzz/h, for the isotope's tabulated quadrupole moment Q (Stone, IAEA, INDC(NDS)-0833, 2021). A site's number counts its element's sites in the structure's order.", "The gradient at Pd is what is left of large parts that cancel. In our repeats of gradients over 0.3 × 10²¹ V/m² that passed our other checks, our DFT code's and VASP's sizes differed by over a quarter at 3 of 36 sites of Pd and 12 of 55 of Pt."], "caution": "Some of these results are doubtful; see the notes after them.", "values": {"sites": {"Ca1": {"Vzz_1e21_V_per_m2": -2.12, "asymmetry": 0.36, "isotope": "43Ca", "quadrupole_coupling_size_MHz": 2.09, "highest_NQR_line_MHz": 0.442}, "Ca2": {"Vzz_1e21_V_per_m2": 0.64, "asymmetry": 0.03, "isotope": "43Ca", "quadrupole_coupling_size_MHz": 0.631, "highest_NQR_line_MHz": 0.135}, "Ca3": {"Vzz_1e21_V_per_m2": 0.82, "asymmetry": 0.37, "isotope": "43Ca", "quadrupole_coupling_size_MHz": 0.811, "highest_NQR_line_MHz": 0.171}, "Ca4": {"Vzz_1e21_V_per_m2": -1.42, "asymmetry": 0.21, "isotope": "43Ca", "quadrupole_coupling_size_MHz": 1.4, "highest_NQR_line_MHz": 0.299}, "Ca5": {"Vzz_1e21_V_per_m2": -0.92, "asymmetry": 0.32, "isotope": "43Ca", "quadrupole_coupling_size_MHz": 0.912, "highest_NQR_line_MHz": 0.193}, "Ca6": {"Vzz_1e21_V_per_m2": -1.12, "asymmetry": 0.74, "isotope": "43Ca", "quadrupole_coupling_size_MHz": 1.11, "highest_NQR_line_MHz": 0.223}, "Ca7": {"Vzz_1e21_V_per_m2": 0.84, "asymmetry": 0.98, "isotope": "43Ca", "quadrupole_coupling_size_MHz": 0.832, "highest_NQR_line_MHz": 0.16}, "Ca8": {"Vzz_1e21_V_per_m2": 0.29, "asymmetry": 0.67, "isotope": "43Ca", "quadrupole_coupling_size_MHz": 0.29, "highest_NQR_line_MHz": 0.059}, "Ca9": {"Vzz_1e21_V_per_m2": -1.72, "asymmetry": 0.94, "isotope": "43Ca", "quadrupole_coupling_size_MHz": 1.7, "highest_NQR_line_MHz": 0.33}, "Ca10": {"Vzz_1e21_V_per_m2": -0.65, "asymmetry": 0.92, "isotope": "43Ca", "quadrupole_coupling_size_MHz": 0.638, "highest_NQR_line_MHz": 0.124}, "Mg1": {"Vzz_1e21_V_per_m2": -0.44, "asymmetry": 0.3, "Vzz_axis": "at 31° to its shortest bond (to Mg)", "isotope": "25Mg", "quadrupole_coupling_size_MHz": 2.1, "highest_NQR_line_MHz": 0.619}, "Mg2": {"Vzz_1e21_V_per_m2": -1.03, "asymmetry": 0.04, "Vzz_axis": "towards a neighbouring Pd", "isotope": "25Mg", "quadrupole_coupling_size_MHz": 4.93, "highest_NQR_line_MHz": 1.48}, "Mg3": {"Vzz_1e21_V_per_m2": -0.25, "asymmetry": 0.8, "Vzz_axis": "at 55° to its shortest bond (to Mg)", "isotope": "25Mg", "quadrupole_coupling_size_MHz": 1.19, "highest_NQR_line_MHz": 0.325}, "Mg4": {"Vzz_1e21_V_per_m2": -0.47, "asymmetry": 0.9, "Vzz_axis": "at 50° to its shortest bond (to Mg)", "isotope": "25Mg", "quadrupole_coupling_size_MHz": 2.26, "highest_NQR_line_MHz": 0.606}, "Mg5": {"Vzz_1e21_V_per_m2": 0.43, "asymmetry": 0.86, "Vzz_axis": "at 66° to its shortest bond (to Mg)", "isotope": "25Mg", "quadrupole_coupling_size_MHz": 2.05, "highest_NQR_line_MHz": 0.554}, "Mg6": {"Vzz_1e21_V_per_m2": -0.85, "asymmetry": 0.43, "Vzz_axis": "towards a neighbouring Pd", "isotope": "25Mg", "quadrupole_coupling_size_MHz": 4.07, "highest_NQR_line_MHz": 1.18}, "Mg7": {"Vzz_1e21_V_per_m2": 0.38, "asymmetry": 0.2, "Vzz_axis": "at 30° to its shortest bond (to Mg)", "isotope": "25Mg", "quadrupole_coupling_size_MHz": 1.82, "highest_NQR_line_MHz": 0.542}, "Pd": {"Vzz_1e21_V_per_m2": 7.29, "asymmetry": 0.86, "isotope": "105Pd", "quadrupole_coupling_size_MHz": 116, "highest_NQR_line_MHz": 31.5}}}, "structure": {"cell": {"a": 12.353, "b": 17.244, "c": 10.629, "beta": 124.28}, "sites": [["Ca", "2a", 0, 0, 0], ["Ca", "2a", 0.0256, 0, 0.3674], ["Ca", "2a", 0.3049, 0, 0.0538], ["Ca", "2a", 0.4533, 0, 0.6624], ["Ca", "4b", 0.0266, 0.2937, 0.6564], ["Ca", "4b", 0.0586, 0.3866, 0.3791], ["Ca", "4b", 0.2141, 0.206, 0.0323], ["Ca", "4b", 0.3263, 0.329, 0.3463], ["Ca", "4b", 0.3529, 0.3441, 0.7627], ["Ca", "4b", 0.4464, 0.1425, 0.9342], ["Mg", "2a", 0.6566, 0, 0.1774], ["Mg", "2a", 0.8385, 0, 0.5566], ["Mg", "4b", 0.0063, 0.1917, 0.1688], ["Mg", "4b", 0.1015, 0.093, 0.7081], ["Mg", "4b", 0.1929, 0.1865, 0.5251], ["Mg", "4b", 0.2389, 0.4116, 0.9754], ["Mg", "4b", 0.2612, 0.0956, 0.3247], ["Pd", "2a", 0.7231, 0, 0.7281]], "relaxed_in": "r²SCAN", "starting_structure": "a calculated one from the Alexandria database"}, "ground_state": {"method": "r²SCAN", "program": "our DFT code", "energy_above_hull_meV_per_atom": 72, "magnetic_order": "none"}, "notes_on_the_results": {"notes": ["At Mg1, a coarser mesh of k-points changes the gradient by 8%.", "At Mg3, a coarser mesh of k-points changes the gradient by 6%.", "At Mg5, a coarser mesh of k-points changes the gradient by 5%.", "At Ca1, Ca2, Ca3, Ca4, Ca5, Ca6, Ca7, Ca8, Ca9, Ca10 and Pd, a coarser mesh of k-points may change the gradient by up to a quarter, or by 0.04 × 10²¹ V/m² where it is small.", "Where the asymmetry is near 1, Vzz's sign and axis say little."]}, "run_times": {"this_property": ["Our DFT code, r²SCAN single point with electric field gradients, 2 runs (29 atoms): 42 s (60 k-points) and 2.0 min (105 k-points) on 16 vCPUs (Intel Xeon)."]}}